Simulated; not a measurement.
{"formula": "SrSn3S4", "space_group": "Pm", "property": "refractive index and optical absorption", "method": {"name": "r²SCAN+rVV10 by independent particles, moved to HSE06's gap, without excitons, local fields, phonons or spin–orbit coupling", "program": "dft", "known_error": "In our tests on 54 crystals with direct gaps over 1.2 eV, it missed the refractive index measured below the gap by 3% on average, while Abbe numbers were about a quarter too high, and absorption near the edge was often only half the measured."}, "notes": ["The onsets share the error of HSE06's gap. In our tests on 150 semiconductors to which it gave 1 to 4 eV, HSE06 missed the measured gap by 0.3 eV on average, and was up to about 1 eV too narrow in ionic ones.", "Coordinates of k are in the reciprocal axes of the conventional cell.", "The remaining notes are on the crystal's structure and ground state.", "The gap in r²SCAN+rVV10 is typically 20 to 30% too narrow, by our tests."], "caution": "Some of these results are doubtful; see the notes after them.", "structure": {"cell": {"a": 6.173, "b": 4.136, "c": 8.288, "beta": 111.85}, "sites": [["Sr", "1a", 0, 0, 0], ["Sn", "1a", 0.4465, 0, 0.5066], ["Sn", "1b", 0.4094, 0.5, -0.0634], ["Sn", "1b", 0.8704, 0.5, 0.4354], ["S", "1a", 0.116, 0, 0.6371], ["S", "1a", 0.6066, 0, 0.1368], ["S", "1b", 0.1704, 0.5, 0.2889], ["S", "1b", 0.6764, 0.5, 0.776]], "relaxed_in": "r²SCAN+rVV10", "starting_structure": "a calculated one from the Alexandria database"}, "values": {"refractive_index_at_long_wavelengths": 3.22, "electronic_permittivity": 10.3, "refractive_index_at_589_nm": 3.89, "refractive_index_at_589_nm_by_polarisation": {"along a": 3.55, "perpendicular to the ab plane": 3.67, "along b": 4.41}, "birefringence_at_long_wavelengths": 0.383, "birefringence_at_589_nm": 0.867, "abbe_number": null, "onset_of_direct_absorption_at_1_per_μm_eV": 1.62, "onset_above_band_gap_eV": 0.07, "onset_of_direct_absorption_at_10_per_μm_eV": 2.31, "direct_absorption_at_589_nm_per_μm": 5.1, "efficiency_of_an_ideal_solar_cell_0.5_μm_thick_by_direct_absorption_percent": 28.0}, "ground_state": {"method": "r²SCAN+rVV10", "program": "dft", "energy_above_hull_meV_per_atom": 39, "magnetic_order": "none"}, "notes_on_the_results": {"notes": ["Every transition is moved up by 0.25 eV, which makes the least direct gap 1.59 eV, as in HSE06. The band gap in HSE06 is 1.55 eV, and without phonons nothing is absorbed between the two.", "The transition across r²SCAN+rVV10's least direct gap, at a point near k = (0.15, 0, −0.23), is allowed: its Kane energy 2|p|²/m is 1.91 eV, as a mean over polarisations.", "Some polarisation reaches 1 per μm at 1.59 eV, and at 1.85 eV all of them do, a spread of 0.26 eV. The first polarisation lies at 51° from c and the last along b, 90° apart.", "Up to 9 eV, the mean ε₂, smoothed by 0.1 eV, has peaks of 15 at 3.2 eV and 15 at 4.4 eV.", "Light of 589 nm lies above the direct gap, so the index there is the real part of a complex one, which we haven't tested and which can change fast with the wavelength. The mean index rises by 0.6369 from 656 to 486 nm, for an Abbe number of 4.6, which doesn't count, since the crystal absorbs at or near those wavelengths.", "Sunlight (AM1.5G) offers 27.3 mA/cm² above the band gap of 1.55 eV, of which a film 500 nm thick on a mirror, with no reflection at its front, absorbs 24.3. With only the radiative loss of a perfect absorber with that gap, a film's efficiency would be 28.0%.", "Spin–orbit coupling, which is left out, narrows the least direct gap by 0.11 eV, and may move the onsets by as much.", "The remaining notes are on the crystal's structure and ground state.", "The crystal's relaxation moved far from the starting structure.", "Another structure of this formula, one from OQMD in space group Pm too but with its atoms arranged differently, lies 6 meV per atom below the crystal."]}, "run_times": {"this_property": ["HSE06 single point with band energies (8 atoms, 96 k-points, bands at 5 k-points): 26 s on 16 vCPUs (AMD EPYC).", "r²SCAN+rVV10 single point with independent-particle optics (8 atoms, 96 k-points, 48-point k-mesh for the optics, 80 bands, k·p interpolation between the k-points): 41 s on 4 vCPUs (AMD EPYC).", "r²SCAN+rVV10 single point with independent-particle optics (8 atoms, 96 k-points, 1 k-point for the optics, 18 empty bands): 34 s on 4 vCPUs (AMD EPYC).", "Together these used 12 vCPU-minutes."]}}